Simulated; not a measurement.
{"formula": "LaVO4", "space_group": "P2_1/c", "property": "relaxed structure and ground state", "method": {"name": "PBE", "program": "VASP 6.6.1", "in_general": "The crystal is relaxed with density functional theory in VASP, a plane-wave PAW code, using PBE, a GGA functional, with spin. DFT starts from a learned potential's guess (PET-MAD or PET-OMat) where that lies near the starting structure, and from the starting structure too where the guess goes far. A few collinear magnetic orders are tried wherever a moment survives, and the relaxation keeps the starting symmetry unless such an order lowers it. All this is at 0 K, for perfectly ordered crystals, without zero-point energy, spin–orbit coupling, a Hubbard U or long-range dispersion forces. VASP gives the energies, forces and stresses, and our own optimiser moves the atoms and the cell, with the stress corrected for the finite cutoff."}, "values": {"volume_Å3_per_atom": 14.24, "density_g_per_cm3": 4.93, "formation_energy_eV_per_atom": -3.027, "band_gap_eV": 3.48, "least_direct_gap_eV": 3.55, "magnetic_order": "none"}, "structure": {"cell": {"a": 6.761, "b": 7.343, "c": 8.454, "beta": 125.49}, "sites": [["La", "4e", 0.18, 0.1545, 0.2792], ["V", "4e", 0.3125, 0.6632, 0.1992], ["O", "4e", 0.1135, 0.6561, 0.6142], ["O", "4e", 0.1767, 0.0026, 0.7525], ["O", "4e", 0.3458, 0.6017, 0.0213], ["O", "4e", 0.3926, 0.2175, 0.1174]], "relaxed_in": "PBE", "starting_structure": "a measured one from the Crystallography Open Database", "before_relaxation": {"space_group": "P2_1/c", "cell": {"a": 6.725, "b": 7.283, "c": 8.399, "beta": 125.8}, "sites": [["La", "4e", 0.1726, 0.1572, 0.2762], ["V", "4e", 0.3143, 0.6648, 0.1992], ["O", "4e", 0.1102, 0.6564, 0.6143], ["O", "4e", 0.1829, 0.0021, 0.7554], ["O", "4e", 0.3413, 0.605, 0.0171], ["O", "4e", 0.3902, 0.2205, 0.1179]]}}, "measured": ["Measured at an unlisted temperature: a = 6.725 Å, b = 7.283 Å, c = 8.399 Å and β = 125.80° (Journal of Applied Crystallography, 2010; COD 2300278). The relaxed volume is 2.4% larger. In the measured cell, the relaxed fractional coordinates put every atom within 0.05 Å of its measured place."], "notes_on_the_results": {"notes": ["Relaxed LaVO₄: space group P2_1/c, 24 atoms in the primitive cell, 14.24 Å³ per atom, 4.93 g/cm³", "Neighbours: La has 9 O at 2.51 to 2.96 Å [1 more O at 3.44 Å]. V has 4 O (1 at 1.71, 2 at 1.72 and 1 at 1.73 Å) [VO₄ tetrahedron, angles 100 to 116°]. O1 has 1 V at 1.72 Å and 3 La (1 at 2.57, 1 at 2.71 and 1 at 2.96 Å). O2 has 1 V at 1.73 Å and 2 La at 2.53 and 2.54 Å. O3 has 1 V at 1.71 Å and 2 La at 2.51 and 2.64 Å. O4 has 1 V at 1.72 Å and 2 La at 2.52 and 2.54 Å. The shortest La–V distance is 3.33 Å.", "Formation energy: −3.027 eV per atom, from double hcp La (space group P6_3/mmc), bcc V (space group Im-3m) and O₂ molecules.", "Magnetism: no moments survive from a start with parallel spins.", "Band gap (PBE): 3.48 eV, indirect, from the zone-boundary point k = (0.5, 0, 0) to a point near k = (0.5, 0.36, −0.01). The least direct gap is 3.55 eV, at a point near k = (0.33, 0.11, 0.2). Here k is in the reciprocal axes of the conventional cell."]}, "run_times": {"this_calculation": ["The learned potential PET-OMat, first guess at the structure, which DFT may not use (24 atoms): 13 s on 4 vCPUs (AMD EPYC).", "VASP, PBE single point, 2 runs (24 atoms): 2.1 min (16 k-points, spin-polarised, light settings) and 2.6 min (60 k-points) on 32 vCPUs (AMD EPYC).", "The learned potential PET-OMat, finite-difference Hessian to precondition DFT's relaxation (24 atoms): 11 s on 4 vCPUs (Intel Xeon).", "VASP, PBE relaxation (24 atoms, 16 k-points, 3 steps): 2.1 min on 32 vCPUs (AMD EPYC).", "VASP, PBE single point with band energies (24 atoms, 30 k-points, bands at 146 k-points): 16 min on 32 vCPUs (AMD EPYC).", "Together these used 12 vCPU-hours."]}}